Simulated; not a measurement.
{"formula": "Mg2Cd2TeSe3", "space_group": "C2", "property": "surface energy and band edges", "of": {"face": "(1 1 -1)", "terminations": ["MgCdTeSe, with CdSe at 2.10 Å beneath it as cut", "Mg, with Se at 0.09 Å beneath it as cut"]}, "method": {"name": "r²SCAN+rVV10 on a slab", "program": "dft"}, "notes": ["The cut breaks 3.8 Mg–Se (2.56 to 2.57 Å), 1.9 Cd–Se (2.67 Å) and 1.9 Cd–Te (2.79 Å) bonds per nm², for the two new faces together.", "The slab's two sides differ, so its energy and stress are their means, and any pair of numbers is in the order of the terminations.", "The slab is bare and stoichiometric. A learned potential (PET-OMat) chose its cut.", "The values leave out spin–orbit coupling.", "The remaining notes are on the crystal's structure and ground state.", "The gap in r²SCAN+rVV10 is typically 20 to 30% too narrow, by our tests.", "With spin–orbit coupling a gap in r²SCAN+rVV10 is usually too narrow, so it needn't be nearer the real one than the gap without."], "caution": "Some of these results are doubtful; see the notes after them.", "values": {"mean_surface_energy_J_per_m2": null, "ionisation_energy_eV": null, "electron_affinity_eV": null}, "structure": {"cell": {"a": 13.672, "b": 6.128, "c": 6.129, "beta": 116.44}, "sites": [["Mg", "4c", 0.132, 0, 0.3975], ["Cd", "4c", 0.128, 0.4753, 0.8691], ["Te", "2a", 0, 0.7496, 0], ["Se", "2b", 0, 0.2245, 0.5], ["Se", "4c", 0.25, 0.2359, 0.2595]], "relaxed_in": "r²SCAN+rVV10", "starting_structure": "a calculated one from the Open Quantum Materials Database", "slab": {"atoms": 40, "thickness_A": 21.7, "surface_cell": {"a": 7.49, "b": 7.51, "gamma": 109.4}}}, "ground_state": {"method": "r²SCAN+rVV10", "program": "dft", "energy_above_hull_meV_per_atom": 49, "magnetic_order": "none"}, "notes_on_the_results": {"notes": ["As cut, the slab has an electric field inside, from a polar cut or from charge that passes between its sides, and it wasn't relaxed. Another termination of this face needn't have one. Such a field tilts a slab's levels, and makes its energy depend on its thickness. So its figures are unreliable, and none is given as a value."], "on_the_method": {"known_error": "None applies, since it gives no value."}}, "run_times": {"this_property": ["The learned potential PET-OMat, first guess at the structure, which DFT may not use (8 atoms): 14 s on 4 vCPUs (Intel Xeon).", "The learned potential PET-OMat, screening and relaxations of candidate slabs, 4 runs (at most 128 atoms): from 41 s (1 face) to 3.5 min (15 faces) on 16 vCPUs, summing to 7.2 min.", "r²SCAN+rVV10 relaxation in a fixed cell, 10 runs (cell with vacuum): from 27 s (40 atoms, 3 k-points, 4 steps) to 2.8 min (64 atoms, 6 k-points, 7 steps) on 16 vCPUs, summing to 11 min.", "r²SCAN+rVV10 single point, 23 runs: from 13 s (16 atoms, 30 k-points) to 4.2 min (64 atoms, 40 k-points, cell with vacuum) on 16 vCPUs, summing to 29 min.", "r²SCAN+rVV10 single point, 5 runs: from 11 s (8 atoms, 54 k-points) to 56 s (40 atoms, 2 k-points, cell with vacuum) on 4 vCPUs, summing to 2.6 min.", "r²SCAN+rVV10 single point with band energies, 5 runs (64 atoms, cell with vacuum): from 2.1 min (8 k-points, bands at 14 k-points) to 7.4 min (6 k-points, bands at 17 k-points) on 16 vCPUs, summing to 22 min.", "r²SCAN+rVV10 single point with band energies, 2 runs (8 atoms, bands at 1 k-point): 15 s (32 k-points) and 19 s (48 k-points) on 4 vCPUs (Intel Xeon).", "HSE06 single point (8 atoms, 48 k-points): 17 s on 16 vCPUs (Intel Xeon).", "HSE06 single point, 5 runs (cell with vacuum): from 87 s (40 atoms, 2 k-points) to 16 min (48 atoms, 6 k-points) on 16 vCPUs, summing to 27 min.", "Together these used 26 vCPU-hours.", "These runs were for 7 cuts of its faces together."]}}